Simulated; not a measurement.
{"formula": "Nb2MoRu5B2", "space_group": "P4/mbm", "property": "optical response and colour of a metal", "method": {"name": "r²SCAN", "program": "dft", "known_error": "In our tests on 21 metals, its reflectance near 633 nm missed the measured one by 4 percentage points in the median, but by 19 to 28 in copper, TiN and AuAl₂, and in an earlier test by 38 in VN."}, "notes": ["The spectrum is that of independent particles, without local fields or spin–orbit coupling. The free electrons' damping isn't calculated, but taken as 0.1 eV. The transitions between bands are smeared by 0.1 eV, and their lifetimes, which would smooth peaks and dips, are left out.", "A reflectance is a flat surface's at normal incidence, and the colour is that of its mirror reflection in daylight. They and ε are means over polarisations. The film is free-standing and has that mean ε, and the sunlight is AM1.5G. The sphere is far smaller than the wavelength, and a value for a range is a mean over photon energy.", "The lowest plasmon is taken as the first energy at which ε₁ rises through zero with an ε₂ under 2, or under 5 if that zero is sharp."], "caution": "Some of these results are doubtful; see the notes after them.", "structure": {"cell": {"a": 9.438, "c": 2.937}, "sites": [["Nb", "4g", 0.1772, 0.6772, 0], ["Mo", "2a", 0, 0, 0], ["Ru", "2c", 0, 0.5, 0.5], ["Ru", "8j", 0.071, 0.2192, 0.5], ["B", "4g", 0.379, 0.879, 0]], "relaxed_in": "r²SCAN", "starting_structure": "a calculated one from the Alexandria database"}, "values": {"unscreened_plasma_energy_of_free_electrons_eV": 3.52, "least_unscreened_plasma_energy_over_polarisations_eV": 1.28, "polarisation_of_plasmon_and_onset": "along c", "lowest_plasmon_eV": null, "interband_onset_eV": null, "reflectance_percent": {"450 nm": 61, "550 nm": 59, "633 nm": 57, "650 nm": 57}, "permittivity_at_633_nm": {"ε1": 26, "ε2": 33}, "interband_ε2": {"0.5 eV": 4.7, "0.75 eV": 6.1, "1 eV": 17, "1.25 eV": 27, "1.5 eV": 31, "2 eV": 33, "3 eV": 36, "5 eV": 14}, "colour_CIELAB": {"L*": 81, "a*": -1, "b*": -2, "C*": 2}, "sunlight_absorbed_by_an_opaque_piece_percent": 42, "daylight_through_a_10_nm_film_percent": 10, "width_of_hyperbolic_range_eV": 0.53, "absorption_of_a_small_sphere_in_water_um2_per_um3": {"400 to 700 nm": 5.6, "700 to 1350 nm": 2.2}, "mean_interband_ε2_from_800_to_2500_nm": 18}, "ground_state": {"method": "r²SCAN", "program": "dft", "energy_above_hull_meV_per_atom": 1, "magnetic_order": "none"}, "notes_on_the_results": {"notes": ["The free electrons' plasma energy is 3.52 eV (1.3 across c and 5.8 along c). The plasmon is given for light polarised along c, where the crystal conducts best. That polarisation's ε₁ first rises through zero at 0.92 eV, but with an ε₂ of 9.7 that is too damped to count as a plasmon. That polarisation has no plasmon up to 24 eV.", "Up to 8 eV, the mean ε₂ of the transitions between bands has a local peak of 41 at 2.4 eV. For light polarised along c, the ε₂ of the transitions between bands is already over 1 at 0.3 eV, the lowest energy that is looked at, so no onset is given.", "At 633 nm, depending on the polarisation, it reflects 58% across c and 55% along c, a contrast of 3 points.", "Between 0.5 and 5 eV, a small sphere of it in water absorbs with its most prominent peak at 0.89 eV, where its cross-section for each volume is 3.5 μm² per μm³ and ε is −3.0 + 9.8i for the polarisation that absorbs most. By 5 eV that cross-section has risen further, to 34. The sphere's plasmon needs ε₁ near −3.5 and a small ε₂.", "From 0.3 eV, the lowest energy that is looked at, to 0.83 eV the crystal is hyperbolic: ε₁ is negative for one polarisation and positive for another, and in both larger in size than ε₂. The loss matters least at 0.52 eV, where ε is 38 + 6.0i across c and −89 + 27i along c. Its upper end is set by the negative ε₁, and just beyond it ε is −9.0 + 10i along c.", "Its free electrons move almost only along one direction. Such a metal often opens a gap by a Peierls distortion, which needs a larger cell or less symmetry than the relaxation allows."]}, "run_times": {"this_property": ["r²SCAN single point with independent-particle optics (20 atoms, 256 k-points, 295 bands, k·p interpolation between the k-points): 7.5 min on 4 vCPUs (Intel Xeon)."]}}